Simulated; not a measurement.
{"formula": "La2Co5AlB2", "space_group": "P4/mbm", "property": "a calculation that gave no result", "of": {"calculation": "magnetocrystalline anisotropy", "settings": {"functional": "r2SCAN", "self-consistent": false}}, "method": {"name": "magnetocrystalline anisotropy, for the crystal as relaxed in r²SCAN", "program": "dft"}, "notes": ["The remaining notes are on the crystal's structure and ground state.", "r²SCAN puts the magnetic metals Cr, Fe and Co too low in energy beside many of their compounds, so one that has been made can seem unstable, most of all where that element is among its competing phases.", "A non-collinear magnetic order, of which none was calculated, may be lower.", "r²SCAN can give a metal moments that are too large, or that the real one lacks, and can choose the wrong order."], "caution": "The crystal's structure or ground state is in some doubt; see the notes after the results.", "structure": {"cell": {"a": 9.418, "c": 3.031}, "sites": [["La", "4g", 0.1801, 0.6801, 0], ["Co", "2c", 0, 0.5, 0.5], ["Co", "8j", 0.0676, 0.235, 0.5], ["Al", "2a", 0, 0, 0], ["B", "4g", 0.3849, 0.8849, 0]], "relaxed_in": "r²SCAN", "starting_structure": "a guess, made by putting other elements into a known structure and scaling its cell"}, "ground_state": {"method": "r²SCAN", "program": "dft", "energy_above_hull_meV_per_atom": 228, "magnetic_order": "ferrimagnetic", "kind_of_order_is_decided_in_this_method": false}, "notes_on_the_results": {"notes": ["The anisotropy is not settled, since the spins' response to spin–orbit coupling comes out unstable. An unstable response may be the method's fault, or the calculated collinear order may be no minimum.", "The remaining notes are on the crystal's structure and ground state.", "The magnetic order is undecided, since the lowest states are too close to rank with confidence.", "In its magnetic order, a distortion shifts atoms by up to 0.01 Å, which is averaged out in the structure that is given."]}, "run_times": {"this_calculation": ["r²SCAN single point with force-theorem magnetic anisotropy, stopped by an error, 3 runs (20 atoms, 162 k-points, spin-polarised): 93 s to 4.8 min each on 16 vCPUs (Intel Xeon), summing to 9.0 min."]}}